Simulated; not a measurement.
{"formula": "Ni3Cu2Zn2", "space_group": "C2/m", "property": "optical response and colour of a metal", "method": {"name": "r²SCAN", "program": "dft", "known_error": "In our tests on 21 metals, its reflectance near 633 nm missed the measured one by 4 percentage points in the median, but by 19 to 28 in copper, TiN and AuAl₂, and in an earlier test by 38 in VN."}, "notes": ["The spectrum is that of independent particles, without local fields or spin–orbit coupling. The free electrons' damping isn't calculated, but taken as 0.1 eV. The transitions between bands are smeared by 0.1 eV, and their lifetimes, which would smooth peaks and dips, are left out.", "A reflectance is a flat surface's at normal incidence, and the colour is that of its mirror reflection in daylight. They and ε are means over polarisations. The film is free-standing and has that mean ε, and the sunlight is AM1.5G. The sphere is far smaller than the wavelength, and a value for a range is a mean over photon energy.", "r²SCAN puts the filled d bands of Cu too high, so any transitions from them begin too low, in a true metal by some tenths of an eV.", "The lowest plasmon is taken as the first energy at which ε₁ rises through zero with an ε₂ under 2, or under 5 if that zero is sharp. The strongest peak of energy loss can lie far higher. Over 8 eV ε₁ often grazes zero, so the plasmon can be many eV wide, and another zero could have counted. Its energy hasn't been tested against measurement."], "values": {"unscreened_plasma_energy_of_free_electrons_eV": 5.51, "least_unscreened_plasma_energy_over_polarisations_eV": 5.45, "polarisation_of_plasmon_and_onset": "none, as they are those of the mean ε", "lowest_plasmon_eV": 11.41, "interband_onset_eV": null, "reflectance_percent": {"450 nm": 56, "550 nm": 61, "633 nm": 64, "650 nm": 64}, "permittivity_at_633_nm": {"ε1": -8.9, "ε2": 20}, "interband_ε2": {"0.5 eV": 65, "0.75 eV": 43, "1 eV": 32, "1.25 eV": 25, "1.5 eV": 23, "2 eV": 19, "3 eV": 10, "5 eV": 8.6}, "plasmonic_quality_−ε1/ε2_at_633_nm": 0.46, "colour_CIELAB": {"L*": 83, "a*": 0, "b*": 5, "C*": 5}, "sunlight_absorbed_by_an_opaque_piece_percent": 33, "daylight_through_a_10_nm_film_percent": 26, "width_of_hyperbolic_range_eV": 0.0, "absorption_of_a_small_sphere_in_water_um2_per_um3": {"400 to 700 nm": 19, "700 to 1350 nm": 4.7}, "mean_interband_ε2_from_800_to_2500_nm": 35}, "structure": {"cell": {"a": 10.796, "b": 2.553, "c": 6.197, "beta": 110.72}, "sites": [["Ni", "2a", 0, 0, 0], ["Ni", "4i", 0.288, 0, 0.8573], ["Cu", "4i", 0.1429, 0, 0.425], ["Zn", "4i", 0.4226, 0, 0.2727]], "relaxed_in": "r²SCAN", "starting_structure": "a calculated one from the Alexandria database"}, "ground_state": {"method": "r²SCAN", "program": "dft", "energy_above_hull_meV_per_atom": 71, "magnetic_order": "none"}, "notes_on_the_results": {"notes": ["The free electrons' plasma energy is 5.51 eV (5.6 nearly perpendicular to the bc plane, 5.5 along b and 5.5 at 8° from c). The mean ε₁ first rises through zero at 4.27 eV, but with an ε₂ of 7.7 that is too damped to count as a plasmon. The lowest zero that is sharp, or has little loss, is the plasmon at 11.41 eV.", "Up to 8 eV, the mean ε₂ of the transitions between bands has a local peak of 9.2 at 4.8 eV. It is already over 1 at 0.3 eV, the lowest energy that is looked at, so no onset is given. A clear window, in which it stays under 1 just above the plasmon, is looked for only where the plasmon lies under 5 eV.", "The absorption of a small sphere of it in water has no strong, clear peak between 0.5 and 5 eV, but rises to 61 μm² per μm³ by 5 eV. The sphere's plasmon needs ε₁ near −3.5 and a small ε₂.", "From 3.87 eV to 4.70 eV, ε₁ is negative for one polarisation and positive for another. But to count as hyperbolic it has to be larger in size than ε₂ in both, and no such range is 0.05 eV wide. Within that stretch it comes nearest at 4.24 eV, where ε is −0.95 + 7.0i at 17° from a and 1.0 + 8.8i along b."]}, "run_times": {"this_property": ["r²SCAN single point with independent-particle optics (7 atoms, 875 k-points, 103 bands, k·p interpolation between the k-points): 4.5 min on 4 vCPUs (Intel Xeon)."]}}